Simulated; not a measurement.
{"formula": "ScMg", "space_group": "Pm-3m", "property": "surface energy and work function", "of": {"face": "(1 1 1)", "terminations": ["Mg, with Sc at 1.04 Å beneath it as cut", "Sc, with Mg at 1.04 Å beneath it as cut"]}, "method": {"name": "r²SCAN on a slab", "program": "dft", "known_error": "In our r²SCAN tests on four faces of Fe and Ni, work functions were 0.25 to 1.0 eV too low, and Fe's mean surface energy matched measurement; other magnets' are untested."}, "notes": ["The slab was started in the crystal's magnetic order, and no other was tried at the face.", "The surface stress is rough: in our test on one face of a metal, it went from 0.8 to 1.9 N/m with the mesh and the thickness.", "The slab's two sides differ, so its energy and stress are their means, and any pair of numbers is in the order of the terminations.", "The slab is bare and stoichiometric. A learned potential (PET-OMat) chose its cut and starting positions, from which r²SCAN relaxed it, with its middle held. A reconstruction may have been missed, and no other thickness was tried."], "caution": "The crystal's structure or ground state is in some doubt; see the notes after the results.", "structure": {"cell": {"a": 3.598}, "sites": [["Sc", "1a", 0, 0, 0], ["Mg", "1b", 0.5, 0.5, 0.5]], "relaxed_in": "r²SCAN", "starting_structure": "a calculated one from the Materials Project", "slab": {"atoms": 20, "thickness_A": 10.4, "surface_cell": {"a": 5.07, "b": 8.85, "gamma": 90.0}}}, "values": {"mean_surface_energy_J_per_m2": 1.35, "work_function_eV": [3.51, 2.96], "mean_tensile_surface_stress_averaged_over_directions_N_per_m": 0.3, "outer_atoms_move_out_from_slab_middle_A": [{"Mg": -0.17}, {"Sc": -0.13}]}, "ground_state": {"method": "r²SCAN", "program": "dft", "energy_above_hull_meV_per_atom": 0, "magnetic_order": "antiferromagnetic", "kind_of_order_is_decided_in_this_method": false}, "notes_on_the_results": {"notes": ["The cut breaks 26.8 Sc–Mg (3.12 Å), 13.4 Mg–Mg (3.58 to 3.63 Å) and 13.4 Sc–Sc (3.58 to 3.63 Å) bonds per nm², for the two new faces together.", "Another cut of this face gives 1.34 J/m².", "Another cut of this face gives 1.31 J/m².", "The remaining notes are on the crystal's structure and ground state.", "The magnetic order is undecided, since the lowest states are too close to rank with confidence. DFT often gives a metal weak moments that the real one lacks, so this one's may not be real.", "In its magnetic order, a distortion strains the crystal by up to 0.8%, which is averaged out in the structure that is given."]}, "run_times": {"this_property": ["The learned potential PET-OMat, first guess at the structure, which DFT may not use (4 atoms): 11 s on 4 vCPUs (AMD EPYC).", "The learned potential PET-OMat, screening and relaxations of candidate slabs, 3 runs (at most 96 atoms): from 20 s (1 face) to 38 s (7 faces) on 16 vCPUs (AMD EPYC), summing to 83 s.", "r²SCAN relaxation in a fixed cell (8 atoms, 121 k-points, spin-polarised, cell with vacuum, 3 steps): 25 s on 4 vCPUs (AMD EPYC 9R45).", "r²SCAN relaxation in a fixed cell, 4 runs (20 atoms, 40 k-points, spin-polarised, cell with vacuum): from 30 s (3 steps) to 1.8 min (4 steps) on 16 vCPUs, summing to 4.7 min.", "r²SCAN single point, 4 runs (spin-polarised): from 29 s (4 atoms, 2,304 k-points) to 95 s (4 atoms, 2,464 k-points) on 4 vCPUs, summing to 3.3 min.", "r²SCAN single point (20 atoms, 88 k-points, spin-polarised, cell with vacuum): 4 s on one H100 GPU.", "r²SCAN single point, 3 runs (20 atoms, 77 k-points, spin-polarised, cell with vacuum): 1.7 to 3.6 min each on 16 vCPUs (AMD EPYC), summing to 7.6 min.", "Together these used 3.9 vCPU-hours and 4 s of an H100.", "These runs were for 5 cuts of its faces together."]}}